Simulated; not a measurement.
{"series": "cyclo[CH(SiH)CHCHCHCH]* → (Cp)* + SiH* (Cp is cyclopentadienyl, C5H5), on the clean faces of conductors", "what_changes": "the face", "about": "These values are gathered from the members' own records, and the series may have further members that aren't given here. A pair of members is compared in the methods that have both. The methods disagree on it if two put it in opposite orders, each by more than any stated margin, and it's otherwise too close to tell if one is within that margin. Signs are counted likewise. A percentage is null where the mean size is within the margin. Agreement between methods doesn't show that they're right.", "quantities": [{"quantity": "the reaction's energy, in eV", "methods_and_checks": ["Plane-wave PAW DFT. rev-vdW-DF2 made the structures and vibrations, from starts that learned potentials proposed, and r²SCAN+rVV10, optB88-vdW and RPBE are single points on those structures. optB88-vdW is close kin to rev-vdW-DF2, so their agreement shows little, and RPBE has no dispersion, so it binds large fragments too weakly. A star marks what is adsorbed. Each fragment is alone in its cell on a clean face, where a film that grows is crowded and rough. Energies are electronic, with no zero-point energy unless they say so. Against 9 binding energies of H, O and small molecules on Ru, Rh and Ir, derived from measurements, the mean absolute error was 0.33 eV (29% of the mean size) in rev-vdW-DF2, 0.49 (43%) in r²SCAN+rVV10, 0.33 (29%) in optB88-vdW and 0.29 (25%) in RPBE. In rev-vdW-DF2, all of them were too strong. RPBE's error is mostly that of NH₃ and two alkanes, which it binds too weakly or not at all. In rev-vdW-DF2, 7 differences between them of over 0.2 eV (0.61 on average) were 25% off, and 100% had the right sign. So rev-vdW-DF2 missed our pass mark (0.2 eV and 25%, with differences under 50% off and 85% right in sign). Trends between faces are barely tested. No measured case had a halogen, a precursor or a large ligand, or was on Mo or a compound."], "members": [{"member": "C49-TiSi₂(021)", "rev-vdW-DF2": 0.02, "r²SCAN+rVV10": 0.12, "optB88-vdW": 0.05, "RPBE": 0.01}, {"member": "C54-TiSi₂(111)", "note": "(Cp)* moves an atom of the slab by 1.39 Å, so it doesn't simply lie on the face as that was cut.", "rev-vdW-DF2": -0.13, "r²SCAN+rVV10": -0.06, "optB88-vdW": -0.12, "RPBE": 0.07}, {"member": "C54-TiSi₂(131)", "rev-vdW-DF2": -1.08, "r²SCAN+rVV10": -0.98, "optB88-vdW": -1.07, "RPBE": -0.94}, {"member": "CoSi(100)", "rev-vdW-DF2": 0.38, "r²SCAN+rVV10": 0.47, "optB88-vdW": 0.27, "RPBE": 0.18}, {"member": "CoSi₂(110)", "rev-vdW-DF2": -0.42, "r²SCAN+rVV10": -0.54, "optB88-vdW": -0.36, "RPBE": -0.63}, {"member": "CoSi₂(111)", "rev-vdW-DF2": -0.03, "r²SCAN+rVV10": -0.38, "optB88-vdW": 0.22, "RPBE": 0.05}, {"member": "CsCl-type RuSi(110)", "rev-vdW-DF2": 0.53, "r²SCAN+rVV10": 0.54, "optB88-vdW": 0.51, "RPBE": 0.51}, {"member": "HfSi(210)", "rev-vdW-DF2": -0.45, "r²SCAN+rVV10": -0.35, "optB88-vdW": -0.46, "RPBE": -0.38}, {"member": "IrSi(011)", "rev-vdW-DF2": 0.38, "r²SCAN+rVV10": 0.37, "optB88-vdW": 0.35, "RPBE": 0.03}, {"member": "MnP-type RhSi(011)", "rev-vdW-DF2": 0.51, "r²SCAN+rVV10": 0.56, "optB88-vdW": 0.46, "RPBE": 0.19}, {"member": "Mo₃Si(110)", "rev-vdW-DF2": -0.21, "r²SCAN+rVV10": -0.2, "optB88-vdW": -0.19, "RPBE": 0.15}, {"member": "Mo₅Si₃(110)", "rev-vdW-DF2": 0.27, "r²SCAN+rVV10": 0.31, "optB88-vdW": 0.3, "RPBE": 0.41}, {"member": "NbSi₂(10-12)", "rev-vdW-DF2": -0.12, "r²SCAN+rVV10": -0.25, "optB88-vdW": -0.16, "RPBE": -0.26}, {"member": "NiSi(010)", "rev-vdW-DF2": -0.24, "r²SCAN+rVV10": -0.26, "optB88-vdW": -0.19, "RPBE": -0.33}, {"member": "NiSi(111)", "rev-vdW-DF2": -0.94, "r²SCAN+rVV10": -1.15, "optB88-vdW": -0.91, "RPBE": -1.04}, {"member": "NiSi₂(111)", "rev-vdW-DF2": 0.23, "r²SCAN+rVV10": 0.34, "optB88-vdW": 0.19, "RPBE": 0.12}, {"member": "PtSi(011)", "rev-vdW-DF2": 0.37, "r²SCAN+rVV10": 0.42, "optB88-vdW": 0.46, "RPBE": 0.32}, {"member": "ScSi(010)", "rev-vdW-DF2": -1.33, "r²SCAN+rVV10": -1.44, "optB88-vdW": -1.35, "RPBE": -1.51}, {"member": "TaSi₂(10-12)", "rev-vdW-DF2": 0.11, "r²SCAN+rVV10": 0.0, "optB88-vdW": 0.09, "RPBE": -0.02}, {"member": "TiSi(210)", "rev-vdW-DF2": -0.37, "r²SCAN+rVV10": -0.27, "optB88-vdW": -0.36, "RPBE": -0.27}, {"member": "Ti₅Si₃(0001)", "note": "cyclo[CH(SiH)CHCHCHCH]* has no spin in r²SCAN+rVV10, which would make the slab a stronger magnet. Its energy includes rev-vdW-DF2's change with spin less the clean slab's, of -0.03 eV. cyclo[CH(SiH)CHCHCHCH]* had the program's warning on its electronic state: unconfirmed state. (Cp)* has no spin in r²SCAN+rVV10, which would make the slab a stronger magnet. Its energy includes rev-vdW-DF2's change with spin less the clean slab's, of -0.02 eV. (Cp)* had the program's warning on its electronic state: unconfirmed state. SiH* has no spin in r²SCAN+rVV10, which would make the slab a stronger magnet. Its energy includes rev-vdW-DF2's change with spin less the clean slab's, of -0.01 eV. SiH* had the program's warning on its electronic state: unconfirmed state.", "rev-vdW-DF2": -1.15, "r²SCAN+rVV10": -1.09, "optB88-vdW": -1.18, "RPBE": -1.15}, {"member": "ZrSi₂(021)", "rev-vdW-DF2": -0.43, "r²SCAN+rVV10": -0.48, "optB88-vdW": -0.46, "RPBE": -0.46}, {"member": "hexagonal MoSi₂(10-11)", "rev-vdW-DF2": 0.3, "r²SCAN+rVV10": 0.37, "optB88-vdW": 0.32, "RPBE": 0.15}, {"member": "tetragonal MoSi₂(110)", "rev-vdW-DF2": 0.06, "r²SCAN+rVV10": -0.02, "optB88-vdW": 0.06, "RPBE": 0.0}, {"member": "tetragonal MoSi₂(112)", "note": "cyclo[CH(SiH)CHCHCHCH]* moves an atom of the slab by 0.77 Å, so it doesn't simply lie on the face as that was cut. (Cp)* moves an atom of the slab by 1.29 Å, so it doesn't simply lie on the face as that was cut. SiH* moves distant atoms of the slab by up to 0.42 Å, so its energy may include a change of the face itself.", "rev-vdW-DF2": 0.24, "r²SCAN+rVV10": 0.13, "optB88-vdW": 0.27, "RPBE": 0.01}, {"member": "δ-Ni₂Si(100)", "rev-vdW-DF2": 0.18, "r²SCAN+rVV10": 0.22, "optB88-vdW": 0.1, "RPBE": 0.11}], "agreement": {"margin": 0.05, "all methods but RPBE": {"on_each_member's_sign": {"agree": 22, "disagree": 1, "too_close_to_tell": 3}, "on_each_pair's_order": {"agree": 271, "disagree": 17, "too_close_to_tell": 37}}, "all methods": {"on_each_member's_sign": {"agree": 18, "disagree": 3, "too_close_to_tell": 5}, "on_each_pair's_order": {"agree": 240, "disagree": 38, "too_close_to_tell": 47}}, "r²SCAN+rVV10 against rev-vdW-DF2": {"on_each_member's_sign": {"agree": 22, "disagree": 0, "too_close_to_tell": 4}, "on_each_pair's_order": {"agree": 287, "disagree": 9, "too_close_to_tell": 29}, "mean_difference": -0.0115, "mean_absolute_difference_as_percent_of_the_mean_size": 21.9, "mean_absolute_difference_in_changes_between_members_as_percent_of_their_mean_size": 21.1}, "optB88-vdW against rev-vdW-DF2": {"on_each_member's_sign": {"agree": 24, "disagree": 0, "too_close_to_tell": 2}, "on_each_pair's_order": {"agree": 287, "disagree": 3, "too_close_to_tell": 35}, "mean_difference": 0.00615, "mean_absolute_difference_as_percent_of_the_mean_size": 10.7, "mean_absolute_difference_in_changes_between_members_as_percent_of_their_mean_size": 11.2}, "RPBE against rev-vdW-DF2": {"on_each_member's_sign": {"agree": 18, "disagree": 2, "too_close_to_tell": 6}, "on_each_pair's_order": {"agree": 256, "disagree": 24, "too_close_to_tell": 45}, "mean_difference": -0.0523, "mean_absolute_difference_as_percent_of_the_mean_size": 33.8, "mean_absolute_difference_in_changes_between_members_as_percent_of_their_mean_size": 31.5}}}, {"quantity": "the barrier, as the rise from the reactants to the highest of them, the top and the products, in eV", "methods_and_checks": ["Plane-wave PAW DFT. rev-vdW-DF2 made the structures and vibrations, from starts that learned potentials proposed, and r²SCAN+rVV10, optB88-vdW and RPBE are single points on those structures. optB88-vdW is close kin to rev-vdW-DF2, so their agreement shows little, and RPBE has no dispersion, so it binds large fragments too weakly. A star marks what is adsorbed. Each fragment is alone in its cell on a clean face, where a film that grows is crowded and rough. Energies are electronic, with no zero-point energy unless they say so. Against 15 barriers of small molecules on Ru, Rh, Ir and NiAl, derived from measurements (three are those of functionals that match molecular beams, one of them RPBE), the mean absolute error was 0.41 eV (46% of the mean size) in rev-vdW-DF2, 0.50 (55%) in r²SCAN+rVV10, 0.35 (39%) in optB88-vdW and 0.16 (18%) in RPBE. On average rev-vdW-DF2 put the 7 from the gas 0.56 eV (77%) too low, the 5 splittings on the surface 0.29 eV (31%) too low and the 3 recombinations 0.28 eV (22%) too high. In rev-vdW-DF2, 29 differences between them of over 0.2 eV (0.87 on average) were 58% off, and 86% had the right sign. So rev-vdW-DF2 missed our pass mark (0.2 eV and 25%, with differences under 50% off and 85% right in sign). RPBE met it. Trends between faces are barely tested. No measured case had a halogen, a precursor or a large ligand, or was on Mo or a silicide."], "members": [{"member": "C49-TiSi₂(021)", "rev-vdW-DF2": 0.58, "r²SCAN+rVV10": 0.68, "optB88-vdW": 0.58, "RPBE": 0.5}, {"member": "C54-TiSi₂(111)", "note": "(Cp)* moves an atom of the slab by 1.39 Å, so it doesn't simply lie on the face as that was cut.", "rev-vdW-DF2": 0.54, "r²SCAN+rVV10": 0.64, "optB88-vdW": 0.62, "RPBE": 0.67}, {"member": "C54-TiSi₂(131)", "rev-vdW-DF2": 0.1, "r²SCAN+rVV10": 0.15, "optB88-vdW": 0.14, "RPBE": 0.27}, {"member": "CoSi(100)", "rev-vdW-DF2": 0.78, "r²SCAN+rVV10": 0.86, "optB88-vdW": 0.69, "RPBE": 0.63}, {"member": "CoSi₂(110)", "rev-vdW-DF2": 0.61, "r²SCAN+rVV10": 0.71, "optB88-vdW": 0.6, "RPBE": 0.44}, {"member": "CoSi₂(111)", "r²SCAN+rVV10": 0.83, "optB88-vdW": 1.06, "RPBE": 1.22}, {"member": "CsCl-type RuSi(110)", "note": "On a rigid slab the saddle has no imaginary mode, so its lowest one is left out of the rates.", "rev-vdW-DF2": 0.71, "r²SCAN+rVV10": 0.72, "optB88-vdW": 0.72, "RPBE": 0.71}, {"member": "HfSi(210)", "rev-vdW-DF2": 0.55, "r²SCAN+rVV10": 0.7, "optB88-vdW": 0.53, "RPBE": 0.61}, {"member": "IrSi(011)", "note": "On a rigid slab the saddle has no imaginary mode, so its lowest one is left out of the rates.", "rev-vdW-DF2": 0.48, "r²SCAN+rVV10": 0.45, "optB88-vdW": 0.57, "RPBE": 0.41}, {"member": "MnP-type RhSi(011)", "rev-vdW-DF2": 0.65, "r²SCAN+rVV10": 0.69, "optB88-vdW": 0.71, "RPBE": 0.58}, {"member": "Mo₃Si(110)", "rev-vdW-DF2": 0.5, "r²SCAN+rVV10": 0.62, "optB88-vdW": 0.48, "RPBE": 0.88}, {"member": "Mo₅Si₃(110)", "rev-vdW-DF2": 0.91, "r²SCAN+rVV10": 1.0, "optB88-vdW": 0.96, "RPBE": 1.09}, {"member": "NbSi₂(10-12)", "rev-vdW-DF2": 0.5, "r²SCAN+rVV10": 0.5, "optB88-vdW": 0.43, "RPBE": 0.35}, {"member": "NiSi(010)", "rev-vdW-DF2": 0.67, "r²SCAN+rVV10": 0.8, "optB88-vdW": 0.67, "RPBE": 0.61}, {"member": "NiSi(111)", "rev-vdW-DF2": 0.51, "r²SCAN+rVV10": 0.57, "optB88-vdW": 0.43, "RPBE": 0.32}, {"member": "NiSi₂(111)", "rev-vdW-DF2": 0.47, "r²SCAN+rVV10": 0.54, "optB88-vdW": 0.45, "RPBE": 0.34}, {"member": "PtSi(011)", "rev-vdW-DF2": 0.79, "r²SCAN+rVV10": 0.93, "optB88-vdW": 0.78, "RPBE": 0.73}, {"member": "ScSi(010)", "note": "On a rigid slab the saddle has no imaginary mode, so its lowest one is left out of the rates.", "rev-vdW-DF2": 0.26, "r²SCAN+rVV10": 0.3, "optB88-vdW": 0.27, "RPBE": 0.26}, {"member": "TaSi₂(10-12)", "rev-vdW-DF2": 0.69, "r²SCAN+rVV10": 0.7, "optB88-vdW": 0.62, "RPBE": 0.54}, {"member": "TiSi(210)", "rev-vdW-DF2": 0.61, "r²SCAN+rVV10": 0.76, "optB88-vdW": 0.61, "RPBE": 0.7}, {"member": "Ti₅Si₃(0001)", "note": "cyclo[CH(SiH)CHCHCHCH]* has no spin in r²SCAN+rVV10, which would make the slab a stronger magnet. Its energy includes rev-vdW-DF2's change with spin less the clean slab's, of -0.03 eV. cyclo[CH(SiH)CHCHCHCH]* had the program's warning on its electronic state: unconfirmed state. (Cp)* has no spin in r²SCAN+rVV10, which would make the slab a stronger magnet. Its energy includes rev-vdW-DF2's change with spin less the clean slab's, of -0.02 eV. (Cp)* had the program's warning on its electronic state: unconfirmed state. SiH* has no spin in r²SCAN+rVV10, which would make the slab a stronger magnet. Its energy includes rev-vdW-DF2's change with spin less the clean slab's, of -0.01 eV. SiH* had the program's warning on its electronic state: unconfirmed state. The top has no spin in r²SCAN+rVV10, which would make the slab a stronger magnet. Its energy includes rev-vdW-DF2's change with spin less the clean slab's, of -0.02 eV. The top had the program's warning on its electronic state: unconfirmed state.", "rev-vdW-DF2": 0.23, "r²SCAN+rVV10": 0.31, "optB88-vdW": 0.22, "RPBE": 0.18}, {"member": "ZrSi₂(021)", "rev-vdW-DF2": 0.32, "r²SCAN+rVV10": 0.4, "optB88-vdW": 0.3, "RPBE": 0.24}, {"member": "hexagonal MoSi₂(10-11)", "rev-vdW-DF2": 0.82, "r²SCAN+rVV10": 0.88, "optB88-vdW": 0.83, "RPBE": 0.81}, {"member": "tetragonal MoSi₂(110)", "rev-vdW-DF2": 0.73, "r²SCAN+rVV10": 0.78, "optB88-vdW": 0.67, "RPBE": 0.57}, {"member": "tetragonal MoSi₂(112)", "note": "cyclo[CH(SiH)CHCHCHCH]* moves an atom of the slab by 0.77 Å, so it doesn't simply lie on the face as that was cut. (Cp)* moves an atom of the slab by 1.29 Å, so it doesn't simply lie on the face as that was cut. SiH* moves distant atoms of the slab by up to 0.42 Å, so its energy may include a change of the face itself. On a rigid slab the saddle has no imaginary mode, so its lowest one is left out of the rates.", "rev-vdW-DF2": 0.68, "r²SCAN+rVV10": 0.67, "optB88-vdW": 0.65, "RPBE": 0.24}, {"member": "δ-Ni₂Si(100)", "rev-vdW-DF2": 0.62, "r²SCAN+rVV10": 0.66, "optB88-vdW": 0.56, "RPBE": 0.61}]}]}